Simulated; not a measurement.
{"formula": "Sr2GaSiP", "space_group": "P2_1/m", "property": "point defect", "of": {"defect": "Sr vacancy", "site": ["Sr", "2e", 0.1842, 0.25, 0.4029]}, "method": {"name": "DD-RSH-CAM supercell at one k-point, with the atoms held where r²SCAN+rVV10 left them after a search in PBEsol, and corrected for its size", "program": "VASP 6.6.1, with our DFT code for the band gap and the permittivities, and pydefect 0.10.1 for the correction"}, "notes": ["Charges from +2 to −2 were calculated, in a supercell of 50 atoms whose images lie 10.9 Å apart. There, at one mean-value k-point, away from Γ, VASP relaxed 26 defect structures with PBEsol, and then, with r²SCAN+rVV10, the best at each charge that the defect held. A relaxation stops, often at its first step in the second functional, once it is predicted to gain under 4 meV more in the first or 8 meV in the second, and that gain is counted. One that runs out of steps may have up to 50 meV left. The size correction (after Kumagai and Oba) uses a static permittivity of 17 to 26 by axis. Of two sites it is on the one that is lowest at a charge of −2, by 0.17 eV in PBEsol. Its other charges were started only there, and on another site its levels may differ."], "caution": "Some of these results are doubtful; see the notes after them.", "structure": {"cell": {"a": 7.446, "b": 4.199, "c": 9.317, "beta": 107.5}, "sites": [["Sr", "2e", 0.1842, 0.25, 0.4029], ["Sr", "2e", 0.231, 0.25, 0.964], ["Ga", "2e", 0.5024, 0.25, 0.7344], ["Si", "2e", 0.68, 0.25, 0.3004], ["P", "2e", 0.823, 0.25, 0.8232]], "relaxed_in": "r²SCAN+rVV10", "starting_structure": "a calculated one from the Alexandria database"}, "values": {"host_band_gap_eV": 0.42, "stable_charges": [2, 0, -2], "further_charges_may_be_stable": true, "transition_levels": [{"charges": "+2/0", "above_valence_band_eV": 0.02, "below_conduction_band_eV": 0.41}, {"charges": "0/-2", "above_valence_band_eV": 0.36, "below_conduction_band_eV": 0.06}]}, "ground_state": {"method": "r²SCAN+rVV10", "program": "our DFT code", "energy_above_hull_meV_per_atom": 102, "magnetic_order": "none"}, "notes_on_the_results": {"notes": ["VASP then ran DD-RSH-CAM on five of the defect's structures and on the perfect cell, with the atoms held. Those are the states that were stable in r²SCAN or might become so, and the hybrid hasn't tested any other charge. The valence-band top is the perfect cell's highest level, moved by r²SCAN's step from its k-point to the true top, and the gap of 0.4 eV is DD-RSH-CAM's by our DFT code. DD-RSH-CAM's share of exact exchange falls from 100% at short range to 8% at long range, which is the inverse of the crystal's electronic permittivity, and is half way between at 0.4 Å.", "As the Fermi level rises through the gap, the defect's charge goes from +2 to 0, then −2. (+2/0) lies 0.02 eV above the valence-band top and 0.41 eV below the conduction-band bottom. It takes more than one electron at once, and there the charge +1 lies at most 0.02 eV higher (which is what a free hole adds to the charge of 0), so the size of any negative U isn't known. (0/−2) lies 0.36 eV above the valence-band top and 0.06 eV below the conduction-band bottom. It takes more than one electron at once (negative U), and there the charge −1 lies 0.28 eV higher.", "Counting from the valence-band top, the study from r²SCAN+rVV10's energies, in HSE06's gap of 0.4 eV, has (0/−2) at 0.34 eV. That puts (0/−2) 0.10 eV below HSE06's conduction-band bottom.", "At a charge of −2, its 2 nearest P (at first 2.96 Å away) move by under 0.05 Å on average, its nearest Ga (at first 3.28 Å away) moves about 0.1 Å inwards, and its 3 nearest Si (at first 3.38 to 3.59 Å away) move about 0.15 Å outwards. At a charge of 0, one P atom nearby moves 1.1 Å towards the site, and then has 1 P at 2.21 Å and 1 Ga at 2.34 Å, while one other P atom moves 1.1 Å towards the site. At a charge of +2, one Si atom nearby moves 4.9 Å, into the empty site, and then has 2 P at 2.32 Å, 1 Si at 2.56 Å and 1 Ga at 2.75 Å.", "At a charge of 0 or above, the vacancy's holes can bond the anions around it in many ways. So further starting structures brought those anions together, or moved one towards the empty site. The most promising new structures, if any, were also relaxed in r²SCAN+rVV10, and count where it finds them clearly lower. A still lower one isn't ruled out. That near the valence-band top, and at so high a charge, (+2/0) may not lie in the gap at all, given the error of the correction for the cell's size. That near the conduction-band bottom, and at so high a charge, (0/−2) may not lie in the gap at all, given the error of the correction for the cell's size.", "At a charge of +2 it has in effect become Si on Sr's site beside a vacancy of Si. No barrier to that change was calculated, so a plain vacancy may persist, with other levels. Only the nearest neighbours are listed, so longer bonds may be left out.", "The study in r²SCAN has these doubts, which the hybrid hasn't tested. With the Fermi level at the valence-band top, Ga on Sr's site and a distant vacancy of Ga together cost 0.8 eV less, so there this vacancy may turn into such a pair.", "The remaining notes are on the crystal's structure and ground state.", "In r²SCAN+rVV10, a gap as narrow as this crystal's is often half the real one, or less."], "on_the_method": {"known_error": "This sort of defect wasn't checked systematically, but donors' levels deeper than 0.1 eV were 0.4 eV from measured ones on average, and anion vacancies' 0.2 eV."}}, "run_times": {"this_property": ["Our DFT code, r²SCAN DFPT permittivity and Born charges with their ground state (10 atoms, 144 k-points, further k-points of its own for the field's response): 2.9 min on 16 vCPUs (Intel Xeon).", "Our DFT code, RPA@r²SCAN dielectric matrix at one q-point with its ground state (10 atoms, 2 k-points, 1,159 empty bands, 150 eV screening cutoff): 27 s on 16 vCPUs (Intel Xeon).", "Our DFT code, DD-RSH-CAM single point (10 atoms, 70 k-points): 4.1 min on 16 vCPUs (Intel Xeon).", "Our DFT code, DD-RSH-CAM's screened stand-in single point with band energies, 4 runs (10 atoms, 70 k-points): from 3.9 min (bands at 3 k-points) to 11 min (bands at 14 k-points) on 16 vCPUs (Intel Xeon), summing to 26 min.", "Our DFT code, r²SCAN single point, 2 runs (10 atoms): 6 s (36 k-points) and 14 s (144 k-points) on 4 vCPUs (AMD EPYC).", "Our DFT code, r²SCAN single point with band energies (10 atoms, 90 k-points, bands at 157 k-points): 9 s on 16 vCPUs (AMD EPYC).", "Our DFT code, r²SCAN single point with band energies, 2 runs (10 atoms): 15 s (90 k-points, bands at 35 k-points) and 36 s (72 k-points, bands at 4 k-points) on 4 vCPUs.", "Our DFT code, HSE06 single point with band energies, 4 runs (10 atoms, 70 k-points): from 1.9 min (bands at 4 k-points) to 9.0 min (bands at 8 k-points) on 16 vCPUs, summing to 18 min.", "Our DFT code, r²SCAN DFPT Γ-point phonons, permittivity and Born charges with their ground state (10 atoms, 144 k-points, further k-points of its own for the field's response): 3.4 min on 16 vCPUs (AMD EPYC).", "pydefect, finite-size charge corrections, 31 runs: 2 to 4 s each on 4 vCPUs, summing to 72 s.", "Its runs, timed or not, include those on the perfect crystal, and the semilocal search for the defect's structures."]}}